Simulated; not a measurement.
{"step": "Al(Me-amd)Cl* → AlCl* + Me-amd*", "abbreviations": {"Me-amd": "N,N'-dimethylacetamidinate, C4H9N2"}, "face": "CoAl(110)", "about": "Part of a network of reactions for the thermal atomic layer deposition of CoAl on itself. The slab was cut from the crystal at rev-vdW-DF2's lattice (a = 2.839 Å), and is 6.2 Å thick, with its lowest 50% of atoms held and Al and Co outermost. It's the face that NiAl and RhAl have lowest in rev-vdW-DF2, and its surface energy is 5% above that of CoAl's own lowest, (210), at the middle of the film's range of chemical potentials. In rev-vdW-DF2's tests of this slab with Cl, CO and an adatom, a finer k-mesh than the energies' moved an energy of adsorption by up to 0.02 eV (0.8%), a wider cell (where the site was the same) by 0.006 eV (0.3%), and more held layers by 0.04 eV (1.9%), where the percentages are of those energies' mean size. The clean slab has no moment in rev-vdW-DF2, but r²SCAN+rVV10 has a magnetic state that is 41 meV an atom lower, which isn't used.", "method": "Plane-wave PAW DFT in our DFT code. rev-vdW-DF2 made the structures and vibrations, from starts that learned potentials proposed, and r²SCAN+rVV10, optB88-vdW and RPBE are single points on those structures. optB88-vdW is close kin to rev-vdW-DF2, so their agreement shows little, and RPBE has no dispersion, so it binds large fragments too weakly. A star marks what is adsorbed. Each fragment is alone in its cell on a clean face, where a film that grows is crowded and rough. Energies are electronic, with no zero-point energy unless they say so. The slab is Al32Co32, with its lowest 32 atoms held, in a cell of 0.91 nm² by 25 Å, with a dipole correction. Its k-mesh is 2×2 shifted for structures and 3×3 shifted for energies, which are extrapolated from a Gaussian smearing of 0.2 eV. Each energy had a search for lower electronic states. rev-vdW-DF2's also tested for a magnet, and the other methods have spin only where it found one. Wavenumbers are with the slab held still, so by the reduced mass the stretch of a bond to one of its atoms is too low, by up to about half where that atom is much the lighter. Reactants and products are each at their lowest found, and apart, from runs that aren't among those timed here. Atoms count as bonded within 1.22 times the sum of their covalent radii plus 0.1 Å, and hollows of different stacking aren't told apart.", "search": "The learned potential PET-MAD began 32 scans, and refined the lowest, which it also tried at 24 other places. Another learned potential climbed from 32 copies of the lowest tops. DFT tried 2 of the lowest paths, and a lower one may exist. Moves between sites and conformers are taken to be faster than the step. One calculator jumped between all these structures, which is the likely cause of any warning on its trajectory's energy.", "known_errors": ["Against 15 barriers of small molecules on Ru, Rh, Ir and NiAl, derived from measurements (three are those of functionals that match molecular beams, one of them RPBE), the mean absolute error was 0.41 eV (46% of the mean size) in rev-vdW-DF2, 0.50 (55%) in r²SCAN+rVV10, 0.35 (39%) in optB88-vdW and 0.16 (18%) in RPBE. On average rev-vdW-DF2 put the 7 from the gas 0.56 eV (77%) too low, the 5 splittings on the surface 0.29 eV (31%) too low and the 3 recombinations 0.28 eV (22%) too high. In rev-vdW-DF2, 29 differences between them of over 0.2 eV (0.87 on average) were 58% off, and 86% had the right sign. So rev-vdW-DF2 missed our pass mark (0.2 eV and 25%, with differences under 50% off and 85% right in sign). RPBE met it. Trends between faces are barely tested. No measured case had a halogen, a precursor or a large ligand, or was on Mo or a silicide.", "In all 26 whole reactions that were checked against tabulated enthalpies (of metal halides, carbonyls and RuO₄), all four methods put the way from the gaseous precursor to the film too far uphill, by a mean 1.6 to 1.9 eV a molecule (47% to 57% of the mean size). Their spread doesn't show this error, and how it's shared among the steps is unknown.", "A random 162 steps were searched again on PET-MAD alone, about three times as hard and from another seed. In rev-vdW-DF2 its top was over 0.1 eV lower (about 14% of a typical barrier) in 24, and that much higher in 11. Only 10 of the lower ones were converged saddles that lead to the products, and those were at most 0.5 eV lower.", "As a test of the program alone, VASP made r²SCAN+rVV10 single points on the same structures for 1099 steps of smaller fragments without spin. Its barriers differed from our DFT code's by a mean 0.004 eV (0.6% of their mean size), and by at most 0.03."], "outcome": "The top is a saddle that was converged on DFT's forces, with a negative curvature along its mode. DFT relaxations from its two sides gave the structures before and after it. Those could stop at 0.05 eV/Å, so either may be a shelf and no true minimum.", "top_above_the_reactants_eV": {"rev-vdW-DF2": 0.19, "r²SCAN+rVV10": 0.19, "optB88-vdW": 0.25, "RPBE": 0.72, "range": "0.53 eV, 157% of their mean size (0.06 eV without RPBE)"}, "reaction_energy_eV": {"rev-vdW-DF2": -0.07, "r²SCAN+rVV10": -0.14, "optB88-vdW": 0.05, "RPBE": 0.3, "range": "0.44 eV, 314% of their mean size (0.19 eV without RPBE)", "signs": "differ"}, "rates": {"about": "By transition-state theory, at kT/h over the highest in free energy of the top and the two sides, with no tunnelling, diffusion or count of equivalent paths. Where two fragments meet, a constant is per site, and is to be multiplied by both coverages. The adsorbate's atoms vibrate harmonically on a rigid slab, with imaginary modes and those under 50 cm⁻¹ raised to that, which understates the entropy of what is loosely bound.", "°C": [200, 300, 400], "forward": {"rev-vdW-DF2_zero_point_change_to_the_top_eV": 0.0, "rev-vdW-DF2_prefactor_over_the_top_at_300_°C_per_s": "3.0e+10", "log10_rate_constant_per_s": {"rev-vdW-DF2": [8.5, 8.8, 9.0], "r²SCAN+rVV10": [8.5, 8.8, 9.0], "optB88-vdW": [7.9, 8.3, 8.6], "RPBE": [2.8, 4.1, 5.0], "range": [5.7, 4.7, 4.0], "range_without_RPBE": [0.6, 0.5, 0.4]}}, "backward": {"rev-vdW-DF2_zero_point_change_to_the_top_eV": -0.01, "rev-vdW-DF2_prefactor_over_the_top_at_300_°C_per_s": "7.5e+11", "log10_rate_constant_per_s": {"rev-vdW-DF2": [9.2, 9.7, 10.0], "r²SCAN+rVV10": [8.5, 9.1, 9.5], "optB88-vdW": [9.9, 10.2, 10.5], "RPBE": [7.5, 8.3, 8.8], "range": [2.4, 1.9, 1.7], "range_without_RPBE": [1.4, 1.1, 1.0]}}}, "in_rev-vdW-DF2": {"apart": {"Al(Me-amd)Cl*": "Al to 2 Al and 1 Co; Cl to 1 Co", "AlCl*": "Al to 2 Al and 2 Co", "Me-amd*": "N to 1 Co (×2)"}, "along_the_path": {"before": {"eV_against_the_top_on_the_structures_mesh": -0.16, "parting_Al1–N6_Å": 2.03, "bonded": "Al to 2 Al and 2 Co; N to 1 Al; N to 1 Co"}, "top": {"eV_against_the_top_on_the_structures_mesh": 0.0, "parting_Al1–N6_Å": 2.66, "bonded": "Al to 2 Al and 2 Co; N to 1 Al; N to 1 Co"}, "after": {"eV_against_the_top_on_the_structures_mesh": -0.43, "parting_Al1–N6_Å": 4.15, "bonded": "Al to 2 Al and 2 Co; N to 1 Co (×2)"}}, "at_the_top": {"bonds_to_the_slab_Å": {"Al1–Co(s)": [2.3, 2.4], "Al1–Al(s)": [2.68, 2.75], "N6–Al(s)": [2.04], "N12–Co(s)": [1.98]}, "own_bonds_Å": {"C2–N6": 1.47, "N6–C7": 1.36, "C7–C8": 1.51, "C7–N12": 1.33, "N12–C13": 1.47, "Al1–Cl17": 2.14}, "bader_charge_e": 0.03, "bader_charges_e": {"Al1": 1.57, "C2": 0.3, "N6": -1.34, "C7": 0.98, "C8": 0.01, "N12": -1.13, "C13": 0.3, "Cl17": -0.82}, "work_function_eV": {"clean": 5.0, "with_it": 4.14}, "d_band_centre_of_the_bonded_atoms_when_clean_eV": -0.72, "largest_move_of_a_slab_atom_Å": 0.17, "wavenumbers_cm-1": "57i 50 72 86 100 121 136 154 175 193 205 217 247 251 271 311 388 451 521 525 551 613 799 941 1002 1016 1060 1083 1089 1111 1129 1332 1350 1359 1393 1402 1410 1423 1427 1448 1460 1489 2757 2911 2916 2948 2972 2982 2999 3009 3082", "structure_Å": "Al1 0.00 0.00 1.72; C2 2.94 -0.08 2.87; H3 2.76 0.88 2.35; H4 2.46 0.01 3.86; H5 4.03 -0.20 2.99; N6 2.36 -1.17 2.06; C7 2.33 -2.40 2.64; C8 2.54 -2.52 4.13; H9 3.47 -2.01 4.41; H10 1.72 -2.02 4.68; H11 2.61 -3.55 4.46; N12 2.13 -3.46 1.87; C13 1.78 -4.72 2.54; H14 2.68 -5.30 2.81; H15 1.19 -5.35 1.85; H16 1.16 -4.57 3.44; Cl17 -0.39 0.21 3.82; Al(s) 1.83 -1.09 0.10; Al(s) -1.63 1.26 -0.10; Co(s) -0.72 -1.07 -0.18; Co(s) 0.86 1.20 -0.16; Co(s) 2.50 -3.50 -0.07"}}, "run_times": ["a search for a fragment's poses with the learned potential PET-MAD (81 atoms): 524 s on 16 vCPUs (AMD EPYC).", "a search for a step's saddles with the learned potential PET-MAD (81 atoms): 1,596 s on 16 vCPUs (Intel Xeon).", "rev-vdW-DF2 search for a saddle and its ends in our DFT code, with the learned potential PET-MAD choosing the steps (81 atoms): 385 s on 16 vCPUs (AMD EPYC).", "rev-vdW-DF2 relaxation of a slab in our DFT code (64 atoms): 17 s on 16 vCPUs (AMD EPYC).", "rev-vdW-DF2 single point on a slab in our DFT code, with a search for lower electronic states, 3 runs (64 to 81 atoms): 11 to 837 s each on 16 vCPUs (AMD EPYC).", "r²SCAN+rVV10 single point on a slab in our DFT code, with a search for lower electronic states, 2 runs (64 to 81 atoms): 66 to 105 s each on 16 vCPUs (AMD EPYC).", "optB88-vdW single point on a slab in our DFT code, with a search for lower electronic states, 2 runs (64 to 81 atoms): 23 to 57 s each on 16 vCPUs (AMD EPYC).", "RPBE single point on a slab in our DFT code, with a search for lower electronic states, 2 runs (64 to 81 atoms): 18 to 29 s each on 16 vCPUs (AMD EPYC).", "searches for saddles and their ends with a learned potential, and not DFT (81 atoms): 7 s on one shared H100.", "rev-vdW-DF2 force constants of an adsorbate by finite differences in our DFT code, 3 runs (81 atoms): 335 to 556 s each on 16 vCPUs (AMD EPYC, Intel Xeon)."]}